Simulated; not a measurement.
{"formula": "HfTaCr", "space_group": "Imma", "property": "plasma frequency and Fermi velocity", "method": {"name": "r²SCAN", "program": "The DFT code and BoltzTraP2 26.3.1", "known_error": "In our tests on 28 metals, its plasma frequencies missed the measured ones by 13% in the median and were mostly too high, most of all in the magnets Fe and FeSn, at 1.7 and 2.6 times the measured."}, "notes": ["BoltzTraP2 interpolated the bands from 1357 irreducible k-points. The sums over the Fermi surface are at 300 K, without spin–orbit coupling. The plasma frequency is Drude's, unscreened. All electrons are taken to have one mean free path λ, which isn't calculated. Correlations that make electrons heavier are left out.", "These are the figures of the magnetic order that is given, and can change much with that order.", "The remaining notes are on the crystal's structure and ground state.", "r²SCAN puts the magnetic metals Cr, Fe and Co too low in energy beside many of their compounds, so one that has been made can seem unstable, most of all where that element is among its competing phases.", "r²SCAN can give a metal moments that are too large, or that the real one lacks, and can choose the wrong order."], "structure": {"cell": {"a": 5.233, "b": 5.535, "c": 7.397}, "sites": [["Hf", "4e", 0, 0.25, 0.6243], ["Ta", "4a", 0, 0, 0], ["Cr", "4c", 0.25, 0.25, 0.25]], "relaxed_in": "r²SCAN", "starting_structure": "a guess, made by putting other elements into a structure that a learned potential had relaxed, and scaling its cell"}, "values": {"plasma_frequency_eV": 3.33, "rms_fermi_velocity_1e5_m_per_s": 2.64, "resistivity_times_mean_free_path_1e-16_ohm_m2": 12.9, "lowest_plasma_frequency_eV": 3.08, "highest_plasma_frequency_eV": 3.69, "resistivity_times_mean_free_path_along_best_axis_1e-16_ohm_m2": 11.2, "resistivity_times_mean_free_path_along_worst_axis_1e-16_ohm_m2": 14.0}, "ground_state": {"method": "r²SCAN", "program": "dft", "energy_above_hull_meV_per_atom": 65, "magnetic_order": "antiferromagnetic"}, "notes_on_the_results": {"notes": ["The plasma frequency is 3.69 eV along c, 3.18 along b and 3.08 along a, with a root mean square of 3.33. On their own k-mesh, these sums have 1.09 states per eV and atom at the Fermi level.", "The resistivity times λ is 11.2 × 10⁻¹⁶ Ω m² along c, 13.8 along a and 14.0 along b, with a harmonic mean of 12.9."]}, "run_times": {"this_property": ["r²SCAN single point with band energies, 6 runs (6 atoms, 1,024 k-points, spin-polarised): from 28 s (bands at 678 k-points) to 33 s (bands at 531 k-points) on 16 vCPUs (AMD EPYC), summing to 3.0 min.", "BoltzTraP2, band interpolation and Boltzmann transport, 3 runs (6 atoms, 14 bands): from 8 s (205 irreducible k-points) to 16 s (1,357 irreducible k-points) on 4 vCPUs (AMD EPYC), summing to 34 s.", "Together these used 51 vCPU-minutes."]}}